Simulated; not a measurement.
{"formula": "Ca3In2Si3O12", "space_group": "Ia-3d", "property": "point defect", "of": {"defect": "Li on Ca's site"}, "method": {"name": "DD-RSH-CAM supercell at one k-point, with the atoms held where r²SCAN left them after a search in PBEsol, and corrected for its size", "program": "VASP 6.6.1, with our DFT code for the band gap and the permittivities, and pydefect 0.10.1 for the correction", "known_error": "Four deep acceptors' levels were 0.4 to 1.2 eV deeper than measured."}, "notes": ["Charges from +1 to −1 were calculated, in a supercell of 80 atoms whose images lie 10.7 Å apart. There, at one mean-value k-point, away from Γ, VASP relaxed twelve defect structures with PBEsol, and then, with r²SCAN, the best at each charge that the defect held. A relaxation stops, often at its first step in the second functional, once it is predicted to gain under 4 meV more in the first or 8 meV in the second, and that gain is counted. One that runs out of steps may have up to 50 meV left. The size correction (after Kumagai and Oba) uses a static permittivity of 9.6.", "VASP then ran DD-RSH-CAM on four of the defect's structures and on the perfect cell, with the atoms held. Those are the states that were stable in r²SCAN or might become so, and the hybrid hasn't tested any other charge. The valence-band top is the perfect cell's highest level, moved by r²SCAN's step from its k-point to the true top, and the gap of 7.5 eV is DD-RSH-CAM's by our DFT code. DD-RSH-CAM's share of exact exchange falls from 100% at short range to 31% at long range, which is the inverse of the crystal's electronic permittivity, and is half way between at 0.3 Å.", "This Li has no valence electron left to give once the defect's charge is −1, so at +1 the further holes are on the host's atoms. Only the nearest neighbours are listed, so longer bonds may be left out.", "The remaining notes are on the crystal's structure and ground state.", "The gap in r²SCAN is typically 20 to 30% too narrow, by our tests."], "caution": "Some of these results are doubtful; see the notes after them.", "structure": {"cell": {"a": 12.331}, "sites": [["Ca", "24c", 0.125, 0, 0.25], ["In", "16a", 0, 0, 0], ["Si", "24d", 0.375, 0, 0.25], ["O", "96h", 0.0404, 0.0528, 0.6611]], "relaxed_in": "r²SCAN", "starting_structure": "a calculated one from the Materials Project"}, "values": {"host_band_gap_eV": 7.53, "stable_charges": [1, 0, -1], "further_charges_may_be_stable": true, "transition_levels": [{"charges": "+1/0", "above_valence_band_eV": 0.92, "below_conduction_band_eV": 6.61}, {"charges": "0/-1", "above_valence_band_eV": 2.48, "below_conduction_band_eV": 5.05}]}, "ground_state": {"method": "r²SCAN", "program": "our DFT code", "energy_above_hull_meV_per_atom": 0, "magnetic_order": "none"}, "notes_on_the_results": {"notes": ["As the Fermi level rises through the gap, the defect's charge goes from +1 to 0, then −1. (+1/0) lies 0.92 eV above the valence-band top and 6.61 eV below the conduction-band bottom. (0/−1) lies 2.48 eV above the valence-band top and 5.05 eV below the conduction-band bottom.", "Counting from the valence-band top, the study from r²SCAN's energies, in HSE06's gap of 5.7 eV, has (0/−1) at 1.71 eV. That puts (0/−1) 3.96 eV below HSE06's conduction-band bottom. That study's energy at a charge of 0 isn't plain r²SCAN's, whose self-interaction tends to spread a carrier. The trapped hole's energy is taken from its orbital, as calculated in the same structure without that carrier.", "At a charge of −1, it has 5 O at 2.09 to 2.53 Å, where Ca had 8 O at 2.41 to 2.52 Å (of which 3 O are now 2.71 to 3.07 Å away), and lies 0.5 Å off the site. At a charge of 0, with one unpaired electron and 76% of the atoms' spin on one O, it has 5 O at 2.01 to 2.54 Å, where Ca had 8 O at 2.41 to 2.52 Å (of which 3 O are now 2.93 to 3.15 Å away), and lies 0.7 Å off the site. At a charge of +1, it has 8 O at 2.05 to 2.71 Å, where Ca had 8 O at 2.41 to 2.52 Å, and lies 0.4 Å off the site.", "At a charge of +1, DD-RSH-CAM leaves a force of 1.7 eV/Å, net of any in the perfect cell, on an atom, so that state might gain up to some tenths of an eV by relaxing. With self-interaction taken out, the study in r²SCAN traps a hole 1.71 eV from the valence-band top, at a charge of 0. Methods can differ by half an eV or more on such a carrier, even on one structure.", "No starting structure put a second hole into the first one's distortion, so a state with two may lie lower than any here, which would deepen its level or add one.", "In the study in r²SCAN, the last hole at a charge of +1 is bound hardly more deeply, if at all, than one that traps itself in the perfect crystal, which gains 0.88 eV with its self-interaction avoided. So it may belong or pass to the host, and that charge may not be stable. In our tests on nine oxides of Zn, Cd or main-group metals, DD-RSH-CAM's gap was always wider than the measured one, by 0.7 eV on average. So this gap may be too wide, and levels may lie nearer one edge or both than is given."]}, "run_times": {"this_property": ["Our DFT code, r²SCAN DFPT permittivity and Born charges with their ground state (80 atoms, 3×3×3 k-mesh, further k-points of its own for the field's response): 98 s on 16 vCPUs (AMD EPYC).", "Our DFT code, RPA@r²SCAN dielectric matrix at one q-point with its ground state (80 atoms, 1 k-point, 3,911 empty bands, 100 eV screening cutoff): 5.0 min on 16 vCPUs (AMD EPYC).", "Our DFT code, DD-RSH-CAM single point (80 atoms, 2×2×2 k-mesh): 3.7 min on 32 vCPUs (AMD EPYC).", "Our DFT code, r²SCAN single point (80 atoms, 3×3×3 k-mesh): 11 s on 16 vCPUs (AMD EPYC).", "Our DFT code, HSE06 single point (80 atoms, 2×2×2 k-mesh): 2.9 min on 32 vCPUs (AMD EPYC).", "Our DFT code, r²SCAN single point with band energies (80 atoms, 3×3×3 k-mesh, bands at 4 k-points): 12 s on 16 vCPUs (AMD EPYC).", "Our DFT code, r²SCAN DFPT Γ-point phonons, permittivity and Born charges with their ground state (80 atoms, 3×3×3 k-mesh, further k-points of its own for the field's response): 5.4 min on 16 vCPUs (AMD EPYC).", "pydefect, finite-size charge corrections, 25 runs: 2 to 3 s each on 4 vCPUs (AMD EPYC), summing to 61 s.", "Its runs, timed or not, include those on the perfect crystal, and the semilocal search for the defect's structures."]}}